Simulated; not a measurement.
{"formula": "TmWO4Cl", "space_group": "P-1", "property": "Bader charges", "method": {"name": "r²SCAN, with Bader's analysis of the density", "program": "our DFT code", "known_error": "In our tests on ten compounds of lanthanides with 4f in the core, our DFT code's charge on the lanthanide was 0.03 to 0.08 e higher than VASP's, and no other element's differed by more."}, "notes": ["Sites are numbered by element in the order of the structure's list, and are given only where an element's atoms differ by 0.05 e or more.", "A Bader charge is not an oxidation state: in a salt it's usually smaller, and in an alloy it also counts how the atoms share the space.", "Our own script averages the atoms' charges, and gives any maximum of the density on a bond between two like atoms of a non-metal or metalloid to those atoms.", "The values leave out spin–orbit coupling.", "The remaining notes are on the crystal's structure and ground state.", "Tm is calculated as trivalent, with its 4f electrons held in the core, so their moment and levels are left out. Its PAW file is pslibrary's, regenerated with an added f projector that was set by agreement with VASP.", "Tm's empty 4f level may really lie below the conduction band, and narrow the gap.", "The gap in r²SCAN is usually too narrow, unless a real 4f level lies inside it.", "The ground state's values with spin–orbit coupling are our DFT code's without it, plus the changes that VASP finds in r²SCAN, since our DFT code can't add it with our PAW files that hold 4f electrons in the core."], "structure": {"cell": {"a": 5.904, "b": 6.513, "c": 6.859, "alpha": 73.71, "beta": 76.99, "gamma": 70.55}, "sites": [["Tm", "2i", 0.2419, 0.2024, 0.3687], ["W", "2i", 0.3817, 0.3553, 0.7646], ["O", "2i", 0.092, 0.5194, 0.6991], ["O", "2i", 0.3581, 0.2526, 0.0321], ["O", "2i", 0.4195, 0.4752, 0.3108], ["O", "2i", 0.4759, 0.1288, 0.631], ["Cl", "2i", -0.0005, 0.031, 0.7303]], "relaxed_in": "r²SCAN", "starting_structure": "a calculated one from the Materials Project"}, "values": {"mean_charges_e": {"Tm": 2.28, "W": 3.01, "O": -1.14, "Cl": -0.75}, "charges_of_unlike_sites_e": {"O1": -1.12, "O2": -1.1, "O3": -1.12, "O4": -1.21}, "mean_basin_volumes_Å3": {"Tm": 12.5, "W": 11.1, "O": 15.8, "Cl": 30.0}}, "ground_state": {"method": "r²SCAN", "program": "our DFT code", "energy_above_hull_meV_per_atom": 0, "magnetic_order_without_4f_moments": "none"}, "run_times": {"this_property": ["Our DFT code, r²SCAN single point with Bader charges (14 atoms, 192 k-points): 16 s on 16 vCPUs (AMD EPYC)."]}}